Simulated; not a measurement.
{"formula": "CdAs2", "space_group": "I4_122", "property": "dielectric response", "method": {"name": "r²SCAN perturbation theory for the field, and r²SCAN+rVV10 finite displacements for the vibrations, at 0 K", "program": "dft", "known_error": "In our tests against measurements, in r²SCAN, electronic permittivities of main-group and closed-shell compounds were typically 4% too high (65 crystals), and static ones under 20 were 4% off (85, mostly measured at room temperature)."}, "notes": ["In our tests on crystals that have gaps under 1.5 eV and no Pb or Bi, the electronic permittivity was up to 40% off.", "The indices and the reflectance, at normal incidence, hold well below the gap and above the vibrations, and the polarisability is by Clausius and Mossotti's relation. A single permittivity is a mean over directions, and the single index and the reflectance follow from the mean electronic permittivity. The principal indices are listed lowest first, and the birefringence is their spread.", "Tensors have x along a and y in the plane of a and b, and a Born tensor is that of the atom at its site's listed position, with a row for each direction of the field.", "The listed frequencies are harmonic, at Γ and transverse, with each degenerate set given once. Stability away from Γ wasn't calculated.", "The static permittivity is for a cell that keeps its shape, so it leaves out any part from a piezoelectric strain."], "caution": "The crystal's structure or ground state is in some doubt; see the notes after the results.", "values": {"static_permittivity": 17.7, "electronic_permittivity": 12.5, "ionic_permittivity": 5.26, "refractive_index": 3.53, "principal_refractive_indices": [3.42, 3.42, 3.742], "birefringence": 0.322, "reflectance_below_the_gap": 0.312, "electronic_polarisability_Å3_per_formula_unit": 14.1, "static_permittivity_tensor": [[17.3, 0, 0], [0, 17.3, 0], [0, 0, 18.6]], "electronic_permittivity_tensor": [[11.7, 0, 0], [0, 11.7, 0], [0, 0, 14.0]], "born_charges_e": [{"site": "Cd", "mean": 2.43, "tensor": [[2.18, 1.23, 0], [1.23, 2.18, 0], [0, 0, 2.93]]}, {"site": "As", "mean": -1.21, "tensor": [[-0.88, 0, 0], [0, -1.3, -0.77], [0, -0.8, -1.46]]}], "infrared_active_frequencies_cm-1": [50, 82, 119, 192, 198, 246], "permittivity_that_each_adds": [2.06, 0.78, 1.15, 0.76, 0.48, 0.03], "other_optical_frequencies_cm-1": [112, 140, 189, 224, 258], "highest_polar_longitudinal_frequency_cm-1": 246}, "measured": ["The measured birefringence is 0.3, positive, for light of 10 μm, on a single crystal (Marenkin et al., Journal of Optical Technology, 1994).", "Measured: electronic permittivity 10 (high-frequency reflectivity).", "Measured: size of the birefringence 0.36 (at 1300 nm, optically positive, infrared dispersion of the refractive indices).", "Measured: static permittivity 17 (in the basal plane, 295 K, far-infrared reflectivity)."], "structure": {"cell": {"a": 7.98, "c": 4.693}, "sites": [["Cd", "4a", 0, 0, 0], ["As", "8f", 0.4397, 0.25, 0.125]], "relaxed_in": "r²SCAN+rVV10", "starting_structure": "a calculated one from the Materials Project"}, "ground_state": {"method": "r²SCAN+rVV10", "program": "dft", "energy_above_hull_meV_per_atom": 0, "magnetic_order": "none"}, "notes_on_the_results": {"notes": ["Of the 5.26 that the ions add to the mean permittivity, 2.06 comes from the vibration at 50 cm⁻¹ (kinetic energy 66% Cd and 34% As), 1.15 from that at 119 cm⁻¹ (79% Cd and 21% As) and 0.78 from that at 82 cm⁻¹ (73% As and 27% Cd). The polar vibrations' mean frequency, weighted by what each adds and taken over inverse squares, is 71 cm⁻¹.", "The lowest optical vibration's kinetic energy is 66% Cd and 34% As, and the highest one's 100% As.", "The remaining notes are on the crystal's structure and ground state.", "At its size, the gap in r²SCAN+rVV10 is typically 20 to 40% too narrow, by our tests, and can be under half the real one."]}, "run_times": {"this_property": ["r²SCAN+rVV10 finite-difference Γ-point phonons with their ground state (6 atoms, 160 k-points): 72 s on 16 vCPUs (AMD EPYC).", "r²SCAN DFPT permittivity and Born charges with their ground state (6 atoms, 160 k-points, 1,440-point k-mesh for the field's response in a reduced basis): 8.9 min on 4 vCPUs (AMD EPYC).", "Together these used 55 vCPU-minutes."]}}